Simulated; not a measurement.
{"formula": "Pm2GeI2", "space_group": "P-3m1", "property": "refractive index and optical absorption", "method": {"name": "r²SCAN+rVV10 by independent particles, moved to HSE06's gap, without excitons, local fields, phonons or spin–orbit coupling", "program": "our DFT code", "known_error": "In our test on PbTe, whose gap spin–orbit coupling nearly closes, this method falsely made it a solar cell of 28% efficiency."}, "notes": ["Local fields would lower the index and the absorption most for light polarised perpendicular to its layers. In our tests on four layered semiconductors, that index less the one within the layers was 0.2 to 0.6 too high, so a large birefringence may be half the real one, and a small one many times too small or of the wrong sign. If p, d or f levels of I form a band edge, spin–orbit coupling mixes them, which can shrink the spread between polarisations. The 4f electrons of Pm are held in the core, so every transition from or to them is missing, and the real crystal can absorb light below these onsets.", "The remaining notes are on the crystal's structure and ground state.", "Pm is calculated as trivalent, with its 4f electrons held in the core, so their moment and levels are left out. Its PAW file is pslibrary's, regenerated with an added f projector that was set by agreement with VASP.", "With spin–orbit coupling a gap in r²SCAN+rVV10 is usually too narrow, so it needn't be nearer the real one than the gap without.", "The ground state's values with spin–orbit coupling are our DFT code's without it, plus the changes that VASP finds in r²SCAN, since our DFT code can't add it with our PAW files that hold 4f electrons in the core."], "caution": "Some of these results are doubtful; see the notes after them.", "structure": {"cell": {"a": 4.316, "c": 10.746}, "sites": [["Pm", "2d", "1/3", "2/3", 0.1507], ["Ge", "1a", 0, 0, 0], ["I", "2d", "1/3", "2/3", 0.6601]], "relaxed_in": "r²SCAN+rVV10", "starting_structure": "a guess, made by putting other elements into another crystal's structure, and relaxing or resizing it with learned potentials"}, "values": {"refractive_index_at_long_wavelengths": 3.63, "electronic_permittivity": 13.2, "refractive_index_at_589_nm": 2.34, "refractive_index_at_589_nm_by_polarisation": {"across c": 1.89, "along c": 3.22}, "birefringence_at_long_wavelengths": 1.091, "birefringence_at_589_nm": 1.325, "abbe_number": null, "onset_of_direct_absorption_at_1_per_μm_eV": 0.72, "onset_above_band_gap_eV": 0.32, "onset_of_direct_absorption_at_10_per_μm_eV": 0.76, "direct_absorption_at_589_nm_per_μm": 32, "efficiency_of_an_ideal_solar_cell_0.5_μm_thick_by_direct_absorption_percent": 8.5}, "ground_state": {"method": "r²SCAN+rVV10", "program": "our DFT code", "energy_above_hull_meV_per_atom": 0, "magnetic_order_without_4f_moments": "none"}, "notes_on_the_results": {"notes": ["Spin–orbit coupling takes much of r²SCAN+rVV10's gap, so this spectrum, which lacks it, may be far from the real one.", "Every transition is moved up by 0.20 eV, which makes the least direct gap 0.72 eV, as in HSE06. The band gap in HSE06 is 0.40 eV, and without phonons nothing is absorbed between the two.", "The transition across r²SCAN+rVV10's least direct gap, at M, is allowed: its Kane energy 2|p|²/m is 1.27 eV, as a mean over polarisations (1.9 across c and 0.00 along c).", "Some polarisation reaches 1 per μm at 0.72 eV, and at 1.14 eV all of them do, a spread of 0.43 eV. By axis, it is first reached at 0.72 eV across c and 1.14 eV along c.", "Up to 8 eV, the mean ε₂, smoothed by 0.1 eV, has peaks of 14 at 0.9 eV, 7.0 at 2.0 eV, 8.3 at 4.2 eV and 9.7 at 6.1 eV.", "Light of 589 nm lies above the direct gap, so the index there is the real part of a complex one, which we haven't tested and which can change fast with the wavelength. The mean index doesn't rise from 656 nm to 486, where it is 2.83 and 2.14, so it has no Abbe number.", "Sunlight (AM1.5G) offers 67.0 mA/cm² above the band gap of 0.40 eV, of which a film 500 nm thick on a mirror, with no reflection at its front, absorbs 59.8 by direct transitions. With only the radiative loss of a perfect absorber with that gap, a film's efficiency would be 8.5%.", "Where absorption is strong near so narrow a direct gap, a small error in that gap changes the index greatly, even at long wavelengths. So the index, the permittivity and any birefringence may be far off.", "Spin–orbit coupling, which is left out, may take much of so narrow a gap or invert it, which would make this spectrum's edge false.", "The onsets share the error of HSE06's gap. We have no test on a narrow gap among heavy atoms with 4f electrons in the core, and in our tests on 56 compounds of Tl, Pb or Bi, HSE06 without spin–orbit coupling missed the measured gap by 0.5 eV on average, and was usually too wide.", "The remaining notes are on the crystal's structure and ground state.", "Going by its neighbours Nd and Sm, Pm is probably divalent in salts such as its diiodide, but is held trivalent here. So this crystal may really lie above a mixture that holds Pm²⁺.", "The ground state's band edges weren't searched for again with spin–orbit coupling, so its gap with that may be too wide.", "In r²SCAN+rVV10, a gap as narrow as this crystal's is often half the real one, or less."]}, "run_times": {"this_property": ["Our DFT code, HSE06 single point with band energies, 2 runs (5 atoms, 144 k-points): 2.0 min (bands at 6 k-points) and 3.2 min (bands at 4 k-points) on 16 vCPUs (Intel Xeon).", "Our DFT code, r²SCAN+rVV10 single point with independent-particle optics (5 atoms, 243 k-points, 76 bands, k·p interpolation between the k-points): 45 s on 4 vCPUs (Intel Xeon).", "Our DFT code, r²SCAN+rVV10 single point with independent-particle optics (5 atoms, 243 k-points, 1 k-point for the optics, 20 empty bands): 20 s on 4 vCPUs (Intel Xeon).", "Together these used 88 vCPU-minutes."]}}